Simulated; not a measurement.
{"formula": "CaMg(CO3)2", "space_group": "R-3", "property": "relaxed structure and ground state", "method": {"name": "SCAN", "program": "VASP 6.6.1", "in_general": "The crystal is relaxed with density functional theory in VASP, a plane-wave PAW code, using SCAN, a meta-GGA functional, with spin. DFT starts from a learned potential's guess (PET-MAD or PET-OMat) where that lies near the starting structure, and from the starting structure too where the guess goes far. A few collinear magnetic orders are tried wherever a moment survives, and the relaxation keeps the starting symmetry unless such an order lowers it. All this is at 0 K, for perfectly ordered crystals, without zero-point energy, spin–orbit coupling, a Hubbard U or long-range dispersion forces. VASP gives the energies, forces and stresses, and our own optimiser moves the atoms and the cell, with the stress corrected for the finite cutoff."}, "structure": {"cell": {"a": 4.794, "c": 15.867}, "sites": [["Ca", "3a", 0, 0, 0], ["Mg", "3b", 0, 0, 0.5], ["C", "6c", 0, 0, 0.2425], ["O", "18f", 0.0342, 0.2829, 0.2435]], "relaxed_in": "SCAN", "starting_structure": "a measured one from the Crystallography Open Database", "before_relaxation": {"space_group": "R-3", "cell": {"a": 4.807, "c": 16.002}, "sites": [["Ca", "3a", 0, 0, 0], ["Mg", "3b", 0, 0, 0.5], ["C", "6c", 0, 0, 0.2429], ["O", "18f", 0.0354, 0.2834, 0.2439]]}}, "values": {"volume_Å3_per_atom": 10.53, "density_g_per_cm3": 2.91, "formation_energy_eV_per_atom": -2.368, "band_gap_eV": 5.87, "least_direct_gap_eV": 6.26, "magnetic_order": "none"}, "measured": ["Measured at 297 K: a = 4.807 Å and c = 16.002 Å (Reeder and Markgraf, American Mineralogist 71, 795, 1986; COD 9001004). The relaxed volume is 1.4% smaller. In the measured cell, the relaxed fractional coordinates put every atom within 0.01 Å of its measured place."], "notes_on_the_results": {"notes": ["Relaxed CaMg(CO₃)₂: space group R-3, 10 atoms in the primitive cell, 10.53 Å³ per atom, 2.91 g/cm³", "Neighbours: Ca has 6 O at 2.37 Å [CaO₆ octahedron]. Mg has 6 O at 2.07 Å [MgO₆ octahedron]. C has 3 O at 1.28 Å. O has 1 C at 1.28 Å, 1 Mg at 2.07 Å and 1 Ca at 2.37 Å. The shortest Ca–Mg distance is 3.83 Å.", "Formation energy: −2.368 eV per atom, from fcc Ca (space group Fm-3m), hcp Mg (space group P6_3/mmc), graphite (space group P6_3/mmc) and O₂ molecules.", "Magnetism: no moments survive from a start with parallel spins.", "Band gap (SCAN): 5.87 eV, indirect, from a point near k = (0.59, −0.45, 0.1) to a point near k = (0, 0, 1.16). The least direct gap is 6.26 eV, at the zone-boundary point k = (0, 0.5, 1). Here k is in the reciprocal axes of the conventional cell."]}, "run_times": {"this_calculation": ["VASP, SCAN single point, 2 runs (10 atoms): 72 s (4×4×4 k-mesh, spin-polarised, light settings) and 2.1 min (200 k-points) on 4 vCPUs (AMD EPYC).", "The learned potential PET-OMat, finite-difference Hessian to precondition DFT's relaxation (10 atoms): 9 s on 4 vCPUs (Intel Xeon).", "VASP, SCAN relaxation (10 atoms, 4×4×4 k-mesh, 3 steps): 2.2 min on 4 vCPUs (Intel Xeon).", "VASP, SCAN single point with band energies (10 atoms, 98 k-points, bands at 243 k-points): 9.9 min on 4 vCPUs (AMD EPYC).", "Together these used 62 vCPU-minutes."]}}